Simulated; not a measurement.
{"formula": "HgRuF6", "space_group": "P-1", "property": "a calculation that gave no result", "of": {"calculation": "magnetocrystalline anisotropy", "settings": {"functional": "r2SCAN", "self-consistent": false}}, "method": {"name": "magnetocrystalline anisotropy, for the crystal as relaxed in r²SCAN", "program": "dft"}, "notes": ["The remaining notes are on the crystal's structure and ground state.", "The magnetic orders were compared without spin–orbit coupling, which is strong on Ru, and can change which is lowest.", "r²SCAN can choose the wrong magnetic order, or give one to a crystal that really has none."], "caution": "The crystal's structure or ground state is in some doubt; see the notes after the results.", "structure": {"cell": {"a": 4.955, "b": 5.223, "c": 5.744, "alpha": 93.22, "beta": 113.94, "gamma": 117.66}, "sites": [["Hg", "1a", 0, 0, 0], ["Ru", "1g", 0, 0.5, 0.5], ["F", "2i", 0.1622, 0.2926, 0.7193], ["F", "2i", 0.1809, 0.438, 0.2732], ["F", "2i", 0.4351, 0.8791, 0.7369]], "relaxed_in": "r²SCAN", "starting_structure": "a calculated one, made by putting other elements into a structure from the Materials Project or the Crystallography Open Database and relaxing it with the learned potential PET-OMat"}, "ground_state": {"method": "r²SCAN", "program": "dft", "energy_above_hull_meV_per_atom": 0, "magnetic_order": "ferromagnetic", "kind_of_order_is_decided_in_this_method": false}, "notes_on_the_results": {"notes": ["The anisotropy is not settled, since second variation couldn't be solved, and self-consistent runs alone aren't made for an order of so low a symmetry. The finest k-mesh has 150 points, with a smearing of 0.05 eV.", "The remaining notes are on the crystal's structure and ground state.", "The crystal's relaxation began in space group R-3 with 8 atoms in the primitive cell, and didn't keep that symmetry.", "The magnetic order is undecided, since the lowest states are too close to rank with confidence.", "Without a U, the gap in r²SCAN of a compound with moments on an open d shell can be several times too narrow."]}, "run_times": {"this_calculation": ["r²SCAN single point with force-theorem magnetic anisotropy, stopped by an error (8 atoms, 150 k-points, spin-polarised): 36 s on 16 vCPUs (AMD EPYC).", "r²SCAN single point (8 atoms, 150 k-points, spin-polarised): 48 s on 4 vCPUs (Intel Xeon).", "pymatgen, Ewald sums of magnetic dipoles: 1 s on 4 vCPUs (AMD EPYC).", "Together these used 13 vCPU-minutes."]}}